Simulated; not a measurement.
{"formula": "HfZr2Se6", "space_group": "P-3m1", "property": "Seebeck coefficient against doping and temperature", "of": {"carriers": "holes"}, "method": {"name": "Boltzmann equation at a constant relaxation time, on r²SCAN's bands with spin–orbit coupling and without rVV10", "program": "The DFT code and BoltzTraP2 26.3.1", "known_error": "In our tests on 18 doped crystals with gaps under 1 eV in r²SCAN, it missed 76 measured coefficients by 24 μV/K in the median, and nine in ten by under 100. Our checks add no k-points between the lines that a note describes, so a value can occasionally be off by several times what they show, above all where many bands cross near an edge, as in a supercell."}, "notes": ["The undoped values hang on the gap, and the coefficient above all on the assumption that electrons and holes have the same relaxation time. At 300 K they hold only for a perfect crystal, since a real one's defects can outnumber so few carriers.", "Each mass is that of one parabolic band with as many holes and the same conductivity or Seebeck coefficient. Those are of the holes alone, and count the undoped crystal's own among them.", "The values without an axis are for grains of all orientations side by side.", "While one sign of carrier conducts, the coefficient depends on how the relaxation time changes with energy, and not on its length. The second set of values has scattering in proportion to the density of states, which in doped crystals missed measurements by more, nearly always falling short, and sometimes had the wrong sign.", "The highest power factor is sought among the dopings of 10¹⁷ to 10²¹ per cm³ that give the coefficient the carriers' own sign, and leave the Fermi level within 0.5 eV of the gap.", "Doping only moves the Fermi level in the static crystal's bands, which is crude at 10²¹ per cm³. Phonon drag and polarons are left out, and whether the crystal can be so doped or so heated isn't calculated.", "The remaining notes are on the crystal's structure and ground state.", "With spin–orbit coupling a gap in r²SCAN+rVV10 is usually too narrow, so it needn't be nearer the real one than the gap without."], "caution": "Some of these results are doubtful; see the notes after them.", "structure": {"cell": {"a": 3.776, "c": 18.574}, "sites": [["Hf", "1a", 0, 0, 0], ["Zr", "2c", 0, 0, 0.3333], ["Se", "2d", "1/3", "2/3", 0.0834], ["Se", "2d", "1/3", "2/3", 0.418], ["Se", "2d", "1/3", "2/3", 0.7515]], "relaxed_in": "r²SCAN+rVV10", "starting_structure": "a calculated one, made by putting other elements into a structure from the Materials Project or the Crystallography Open Database and relaxing it with the learned potential PET-OMat"}, "values": {"net_doping_per_cm3": [1e+18, 1e+19, 1e+20, 1e+21], "seebeck_coefficient_microvolt_per_K": {"300 K": [484, 290, 125, 31], "600 K": [284, 382, 203, 61], "900 K": [28, 198, 247, 91]}, "seebeck_coefficient_with_scattering_by_density_of_states_microvolt_per_K": {"300 K": [411, 222, 78, 15], "600 K": [378, 320, 146, 30], "900 K": [186, 260, 191, 48]}, "seebeck_coefficient_by_axis_microvolt_per_K": {"a": {"300 K": [492, 297, 129, 35], "600 K": [175, 386, 212, 70], "900 K": [-76, 124, 256, 102]}, "c": {"300 K": [474, 282, 118, 22], "600 K": [518, 375, 189, null], "900 K": [403, 380, 231, null]}}, "conductivity_over_relaxation_time_1e18_per_ohm_m_s": {"300 K": [0.057, 0.56, 5.3, 43], "600 K": [0.097, 0.53, 5.0, 41], "900 K": [0.75, 0.9, 4.8, 39]}, "conductivity_over_relaxation_time_by_axis_1e18_per_ohm_m_s": {"a": {"300 K": [0.048, 0.49, 4.8, 44], "600 K": [0.1, 0.48, 4.7, 43], "900 K": [0.88, 0.96, 4.6, 42]}, "c": {"300 K": [0.073, 0.72, 6.5, 40], "600 K": [0.093, 0.62, 5.8, 37], "900 K": [0.49, 0.79, 5.1, 34]}}, "undoped_seebeck_coefficient_microvolt_per_K": {"300 K": 59, "600 K": 23, "900 K": 4}, "undoped_seebeck_coefficient_with_scattering_by_density_of_states_microvolt_per_K": {"300 K": 532, "600 K": 256, "900 K": 172}, "undoped_seebeck_coefficient_by_axis_microvolt_per_K": {"a": {"300 K": -211, "600 K": -126, "900 K": -101}, "c": {"300 K": 824, "600 K": 523, "900 K": 404}}, "undoped_conductivity_over_relaxation_time_1e18_per_ohm_m_s": {"300 K": 0.00021, "600 K": 0.08, "900 K": 0.75}, "undoped_conductivity_over_relaxation_time_by_axis_1e18_per_ohm_m_s": {"a": {"300 K": 0.00023, "600 K": 0.092, "900 K": 0.89}, "c": {"300 K": 0.00016, "600 K": 0.055, "900 K": 0.46}}, "undoped_carriers_of_each_sign_per_cm3": {"300 K": 2000000000000000.0, "600 K": 8.4e+17, "900 K": 8.4e+18}, "fermi_level_below_the_valence_band_top_eV": {"300 K": [-0.07, -0.01, 0.08, 0.32], "600 K": [-0.19, -0.09, 0.05, 0.31], "900 K": [-0.21, -0.17, 0.0, 0.29]}, "conductivity_mass_in_electron_masses": {"300 K": [0.5, 0.5, 0.53, 0.66], "600 K": [0.54, 0.54, 0.56, 0.69], "900 K": [0.59, 0.59, 0.6, 0.72]}, "seebeck_mass_in_electron_masses": {"300 K": [0.93, 0.94, 1.0, 1.0], "600 K": [1.0, 1.0, 1.1, 1.0], "900 K": [1.1, 1.1, 1.1, 1.1]}, "highest_power_factor_over_relaxation_time_1e10_W_per_m_K2_s": {"300 K": 8.3, "600 K": 23, "900 K": 39}, "doping_at_that_power_factor_per_cm3": {"300 K": 1e+20, "600 K": 3e+20, "900 K": 4e+20}, "seebeck_coefficient_at_that_power_factor_microvolt_per_K": {"300 K": 118, "600 K": 136, "900 K": 151}, "gap_of_these_bands_eV": 0.5}, "ground_state": {"method": "r²SCAN+rVV10", "program": "dft", "energy_above_hull_meV_per_atom": 1, "magnetic_order": "none"}, "notes_on_the_results": {"notes": ["The undoped crystal's own electrons and holes change the coefficient by 10 μV/K or more up to 10¹⁸ per cm³ at 600 K and up to 10¹⁹ at 900 K, and the second set's often at heavier doping and lower temperature too. Those values hang on the gap, and on giving electrons and holes the same relaxation time. r²SCAN usually makes a gap too narrow. HSE06 gives these bands a gap of 0.82 eV.", "The bands have a gap of 0.50 eV, against a gap of 0.64 eV without spin–orbit coupling.", "The sums count the calculated bands' states within 1.2 eV of the band edges, with BoltzTraP2's limit on the Fermi function's argument (fd._FD_XMAX) set to 60. For the second set, our script finds the mean squared velocity at each energy in bins of 0.005 meV, on up to eight randomly shifted k-meshes.", "BoltzTraP2 interpolated the bands from 613 k-points that symmetry leaves distinct, and misses further points near the edges by about 1 meV. The crystal's lattice planes lie up to 18.6 Å apart, so each k-point near a band edge was put on a line of 16 across the zone, at right angles to those planes. As a check, the sums were repeated with lines of half as many, and with a Fourier series that is smoother from one line to the next, each time with other random shifts. That changes the given tables of Seebeck coefficients and conductivities by 5% or less, with a coefficient's size taken as at least 86 μV/K and at most 500. Any that it changes by over 5%, or doesn't give, is null, as is an axis's coefficient wherever its conductivity is. So is any mass or power factor that rests on one, or itself changes by over 10%, or whose best doping isn't settled.", "The remaining notes are on the crystal's structure and ground state.", "The crystal's relaxation moved far from the starting structure.", "At its size, the gap in r²SCAN+rVV10 is typically 20 to 40% too narrow, by our tests, and can be under half the real one."]}, "run_times": {"this_property": ["r²SCAN single point, 2 runs (9 atoms): 5 s (36 k-points) and 10 s (200 k-points) on 4 vCPUs (AMD EPYC).", "r²SCAN single point with band energies, 2 runs (9 atoms, 144 k-points): 15 s (bands at 33 k-points) and 18 s (bands at 79 k-points) on 4 vCPUs (AMD EPYC).", "r²SCAN+SOC single point with band energies, 3 runs (9 atoms, 144 k-points): from 18 s (bands at 28 k-points) to 34 s (bands at 104 k-points) on 16 vCPUs (AMD EPYC), summing to 84 s.", "r²SCAN+SOC single point with band energies, 2 runs (9 atoms, 144 k-points, bands at 209 k-points): 90 s to 1.7 min each on 16 vCPUs (Intel Xeon).", "BoltzTraP2, band interpolation and Boltzmann transport, 3 runs (9 atoms, 14 bands): from 17 s (313 irreducible k-points) to 54 s (613 irreducible k-points) on 4 vCPUs (AMD EPYC), summing to 2.0 min.", "Together these used 85 vCPU-minutes."]}}